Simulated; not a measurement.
{"formula": "MnSb3", "space_group": "Im-3", "property": "magnetic ground state among collinear orders", "method": {"name": "r²SCAN+rVV10", "program": "dft", "known_error": "On metals of V to Ni other than oxides and halides in our tests, it told rightly whether a magnet has a net moment or is an antiferromagnet in 82 of 96, made strong magnets' net moments 14% too large on average, and gave moments to 13 of 22 that have no magnetic order. Its competing phases and elements may have used any of our builds. Put on one zero, their energies agreed within 0.13 meV per atom in nine of ten, but about one magnetic run in fifty ended in another state."}, "notes": ["The moments are spins alone, and a site's is that within a sphere whose radius is about 0.4 of its atom's shortest bond.", "The values with spin–orbit coupling rest on a further run, with no atom moved and the spins started along c. All the others leave it out.", "Plain r²SCAN's moments in the antiferromagnetic metals that we tested were about right where the measured ones are large, but 1 to 2 μB too high where those are about 2 μB or less. Plain r²SCAN also gives moments, small or large, to many metals that have no magnetic order."], "caution": "Some of these results are doubtful; see the notes after them.", "structure": {"cell": {"a": 9.547}, "sites": [["Mn", "8c", 0.25, 0.25, 0.25], ["Sb", "24g", 0, 0.15, 0.345]], "relaxed_in": "r²SCAN+rVV10", "starting_structure": "a calculated one, made by putting other elements into a structure from the Materials Project or the Crystallography Open Database and relaxing it with the learned potential PET-OMat"}, "values": {"magnetic_order": "antiferromagnetic", "kind_of_order_is_decided_in_this_method": true, "net_moment_μB_per_formula_unit": 0.0, "site_moments_μB": {"Mn": [3.68, -3.68], "Sb": [0.08, -0.08, 0.0]}, "with_spin_orbit": {"sizes_of_spin_moments_μB": {"Mn": 3.69}}, "without_it_on_the_same_k_points": {"sizes_of_spin_moments_μB": {"Mn": 3.69}}, "list_of_orders": [{"order": "the ground state's order (spins opposed in 1/3 of the Mn–Mn pairs at 4.81 Å)", "energy_meV_per_magnetic_atom": -17.1}, {"order": "parallel spins", "energy_meV_per_magnetic_atom": 0}, {"order": "spins opposed in half of the Mn–Mn pairs at 4.81 Å", "energy_meV_per_magnetic_atom": 0.8}, {"order": "spins opposed in 2/3 of the Mn–Mn pairs at 4.81 Å", "energy_meV_per_magnetic_atom": 8.3}, {"order": "spins opposed in all of the Mn–Mn pairs at 4.81 Å", "energy_meV_per_magnetic_atom": 48}]}, "ground_state": {"method": "r²SCAN+rVV10", "program": "dft", "energy_above_hull_meV_per_atom": 65}, "notes_on_the_results": {"notes": ["By their coarse meshes of k-points, the list's energies can be several meV off.", "Spins are opposed in 1/3 of the Mn–Mn pairs at 4.77 Å and in 2/3 at 6.75 Å. The spins form alternating (100) layers, 4.8 Å apart.", "This is the lowest state found from five collinear starts. The list's distances and energies, per Mn, are from rougher runs with fewer k-points, on the structure relaxed from parallel spins. With the two compared states relaxed and with the full k-points, this state lies 31 meV per Mn below parallel spins.", "In its magnetic order, a distortion strains the crystal by up to 0.5% and shifts atoms by up to 0.01 Å, which is averaged out in the structure that is given."]}}